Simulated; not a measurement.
{"formula": "InGaSnF6", "space_group": "P3m1", "property": "band gap under pressure", "method": {"name": "r²SCAN+rVV10, from cells of slightly less and more volume with the shape and atoms relaxed, at 0 K", "program": "dft", "known_error": "In our tests of r²SCAN on nine mostly stiff crystals without moments, the gap's dE/d ln V was on average 1.0 eV from the measured one and its dE/dP 7 meV per GPa, though a soft crystal's error per GPa can be many times that."}, "notes": ["Its molecules, chains or layers are only weakly bound to one another, so the modulus, and any slope per GPa, is rough.", "The slopes leave out spin–orbit coupling, which can change them.", "The remaining notes are on the crystal's structure and ground state.", "The gap of a halide in r²SCAN+rVV10 is typically 25 to 35% too narrow, by our tests."], "caution": "Some of these results are doubtful; see the notes after them.", "values": {"gap_slope_with_pressure_meV_per_GPa": -276, "gap_slope_with_log_volume_eV": 4.74, "least_direct_gap_slope_with_log_volume_eV": 3.74, "hydrostatic_bulk_modulus_GPa": 17.2}, "structure": {"cell": {"a": 5.692, "c": 4.987}, "sites": [["In", "1a", 0, 0, 0], ["Ga", "1b", "1/3", "2/3", 0.4426], ["Sn", "1c", "2/3", "1/3", 0.5212], ["F", "3d", 0.174, 0.826, 0.6454], ["F", "3d", 0.4981, 0.5019, 0.2327]], "relaxed_in": "r²SCAN+rVV10", "starting_structure": "a calculated one from the Alexandria database"}, "ground_state": {"method": "r²SCAN+rVV10", "program": "dft", "energy_above_hull_meV_per_atom": 80, "band_gap_eV": 3.24, "band_gap_with_spin_orbit_eV": 3.16, "magnetic_order": "none"}, "notes_on_the_results": {"notes": ["With 2% less and more volume (steps of 0.02 in ln V), and the shape and atoms relaxed, the pressure changes by +0.38 and −0.31 GPa, which is a bulk modulus of 17.2 GPa. Each 1% of volume changes a by 0.06% and c by 0.88%.", "The r²SCAN+rVV10 gap changes by −97 meV when squeezed and by +93 meV when stretched, so dE/d ln V is 4.74 eV and dE/dP is −275.5 meV per GPa.", "The least direct gap changes by −76 meV when squeezed and by +74 meV when stretched, so its dE/d ln V is 3.74 eV and its dE/dP is −217.2 meV per GPa.", "Its elastic constants didn't settle whether the structure is mechanically stable, and these results are for it with its symmetry kept.", "The remaining notes are on the crystal's structure and ground state.", "The crystal's relaxation began in space group P3 with 9 atoms in the primitive cell, and ended within 0.03 Å of the higher symmetry of space group P3m1."]}, "run_times": {"this_property": ["r²SCAN+rVV10 relaxation in a fixed cell, 5 runs (9 atoms, 324 k-points): from 9 s (1 step) to 16 s (5 steps) on 16 vCPUs (AMD EPYC), summing to 64 s.", "r²SCAN+rVV10 single point with band energies, 3 runs (9 atoms, 80 k-points, bands at 53 k-points): 11 to 13 s each on 4 vCPUs (AMD EPYC), summing to 35 s.", "Together these used 19 vCPU-minutes."]}}